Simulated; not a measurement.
{"formula": "BaPdCuSb2", "space_group": "P4/nmm", "property": "Bader charges", "method": {"name": "r²SCAN, with Bader's analysis of the density", "program": "our DFT code", "known_error": "In our tests on over 100 crystals, our DFT code's and VASP's mean charges of an element differed by 0.01 e in the median, and by about 0.3 e at most, in perchlorates, where our DFT code's match a calculation with all the electrons."}, "notes": ["Sites are numbered by element in the order of the structure's list, and are given only where an element's atoms differ by 0.05 e or more.", "A Bader charge is not an oxidation state: in a salt it's usually smaller, and in an alloy it also counts how the atoms share the space.", "Our own script averages the atoms' charges, and gives any maximum of the density on a bond between two like atoms of a non-metal or metalloid to those atoms.", "Electrons between the atoms, as in an electride, count as an atom's unless the density has a maximum there.", "The values leave out spin–orbit coupling."], "values": {"mean_charges_e": {"Ba": 1.29, "Pd": -0.67, "Cu": -0.05, "Sb": -0.29}, "charges_of_unlike_sites_e": {"Sb1": 0.04, "Sb2": -0.61}, "mean_basin_volumes_Å3": {"Ba": 26.1, "Pd": 22.3, "Cu": 16.9, "Sb": 27.8}}, "structure": {"origin_choice": 2, "cell": {"a": 4.717, "c": 10.867}, "sites": [["Ba", "2c", 0.25, 0.25, 0.241], ["Pd", "2c", 0.25, 0.25, 0.6236], ["Cu", "2a", 0.75, 0.25, 0], ["Sb", "2b", 0.75, 0.25, 0.5], ["Sb", "2c", 0.25, 0.25, 0.8766]], "relaxed_in": "r²SCAN", "starting_structure": "a calculated one from the Open Quantum Materials Database"}, "ground_state": {"method": "r²SCAN", "program": "our DFT code", "energy_above_hull_meV_per_atom": 10, "magnetic_order": "none"}, "run_times": {"this_property": ["Our DFT code, r²SCAN single point with Bader charges (10 atoms, 384 k-points): 33 s on 4 vCPUs (AMD EPYC)."]}}